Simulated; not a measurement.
{"formula": "MnVS4", "space_group": "C2/m", "property": "one free layer's structure and bands, and the energy to peel it off the crystal", "method": {"name": "r²SCAN+rVV10", "program": "dft", "known_error": "Layers with moments or a Hubbard U are all but untested against measurement, and in our tests of r²SCAN+rVV10 on others its exfoliation energies lay within the wide scatter of measurements for three crystals and 35% under the one measurement for a fourth, and of gapless layers only graphene has been compared, whose work function it put 0.3 eV too low."}, "notes": ["The layer's values leave out spin–orbit coupling.", "The free layer keeps the order of spins that it has within the crystal, and no other was tried.", "r²SCAN can give a metal moments that the real one lacks, so the layer's may be false, and so may the bands that it has with them.", "The shortest contact between the crystal's layers is S–S.", "The layer was relaxed with about 14 Å of vacuum between its images, keeping its symmetry, and wasn't tested for distortions or unstable vibrations. Its cell is converged to about 0.3% by its stress, with any steps made between relaxations in fixed cells.", "The space group and the ground state are the bulk crystal's, as are the sizes of the errors in the later notes, though their warnings about the method hold for the layer too.", "The remaining notes are on the crystal's structure and ground state.", "Without a U, r²SCAN+rVV10 can turn an insulating sulfide or selenide with moments into a metal, as r²SCAN did GaV₄S₈ in our tests, though most such metals had no gap in HSE06 either.", "r²SCAN+rVV10 can give a metal moments that are too large, or that the real one lacks, and can choose the wrong order."], "caution": "Some of these results are doubtful; see the notes after them.", "values": {"exfoliation_energy_meV_per_Å2": 22.9, "exfoliation_energy_meV_per_atom": 74, "layer_band_gap_eV": 0.0, "layer_states_at_fermi_level_per_eV_per_atom": 0.2, "layer_band_overlap_eV": 0.69, "layer_work_function_eV": 6.01, "layer_magnetic_order": "ferromagnetic", "layer_net_moment_μB_per_formula_unit": 4.01, "layer_thickness_between_outermost_nuclei_Å": 2.74, "layer_strain_when_freed_percent": {"least": -0.7, "greatest": -0.4}, "layer_spacing_in_the_crystal_Å": 5.56, "shortest_contact_between_layers_Å": 3.42}, "structure": {"free_layer": {"layer_group_in_its_standard_setting": "p2/m11", "cell": {"a": 3.285, "b": 5.81, "gamma": 90.0}, "columns": ["element", "x", "y", "height_Å", "moment_within_its_sphere_μB"], "atoms": [["Mn", 0.0, 0.0, 0.0, 3.06], ["V", 0.5, 0.5, 0.0, 1.16], ["S", 0.0, 0.6715, -1.371, -0.14], ["S", 0.5, 0.164, -1.357, -0.11], ["S", 0.5, 0.836, 1.357, -0.11], ["S", 0.0, 0.3285, 1.371, -0.14]], "relaxed_in": "r²SCAN+rVV10"}, "bulk_crystal": {"cell": {"a": 12.577, "b": 3.299, "c": 5.85, "beta": 117.91}, "sites": [["Mn", "2a", 0, 0, 0], ["V", "2d", 0, 0.5, 0.5], ["S", "4i", 0.122, 0, 0.4517], ["S", "4i", 0.3788, 0, 0.0427]], "relaxed_in": "r²SCAN+rVV10", "starting_structure": "a calculated one from the Alexandria database"}}, "ground_state": {"method": "r²SCAN+rVV10", "program": "dft", "energy_above_hull_meV_per_atom": 29, "magnetic_order": "ferromagnetic"}, "notes_on_the_results": {"notes": ["The layer's bands overlap only slightly, and the method makes gaps too narrow, so the real layer may have one."]}, "run_times": {"this_property": ["r²SCAN+rVV10 single point, 11 runs (6 atoms, spin-polarised): from 12 s (170 k-points, cell with vacuum) to 51 s (2,040 k-points) on 16 vCPUs (AMD EPYC), summing to 6.8 min.", "r²SCAN+rVV10 relaxation in a fixed cell, 4 runs (6 atoms, 170 k-points, spin-polarised, cell with vacuum, 4 steps): 12 to 16 s each on 16 vCPUs (AMD EPYC), summing to 59 s.", "r²SCAN+rVV10 single point with band energies, 4 runs (6 atoms, 170 k-points, spin-polarised, cell with vacuum): from 13 s (bands at 10 k-points) to 23 s (bands at 200 k-points) on 16 vCPUs (AMD EPYC), summing to 68 s.", "Together these used 2.4 vCPU-hours."]}}